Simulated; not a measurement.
{"formula": "In2ZrF6", "space_group": "P-3m1", "property": "spin–orbit splittings at the band edges", "method": {"name": "r²SCAN with spin–orbit coupling", "program": "dft", "known_error": "In our tests on 11 semiconductors with no atom heavier than tellurium, r²SCAN's split-off energies were typically 5% under the measured ones (in Carrier and Wei, arXiv:cond-mat/0403409), while its gaps are usually too narrow, and its spin splittings have had only one test against measurement (Sakano et al., arXiv:1205.3005)."}, "notes": ["The bands, and so the gap, were made self-consistent with spin–orbit coupling, with no atom moved.", "The crystal has an inversion, which with time reversal keeps every level twofold, so no band's spins are split.", "The remaining notes are on the crystal's structure and ground state.", "The gap of a halide in r²SCAN is typically 25 to 35% too narrow, by our tests."], "caution": "The crystal's structure or ground state is in some doubt; see the notes after the results.", "values": {"r²SCAN_gap_without_the_coupling_eV": 1.33, "r²SCAN_gap_with_the_coupling_eV": 1.32, "valence_top_at": "Γ", "conduction_bottom_at": "K", "valence_spin_splitting_meV": 0, "valence_spin_splitting_coefficient_α_eV_Å": 0, "conduction_spin_splitting_meV": 0, "conduction_spin_splitting_coefficient_α_eV_Å": 0}, "structure": {"cell": {"a": 5.794, "c": 6.579}, "sites": [["In", "2d", "1/3", "2/3", 0.5861], ["Zr", "1a", 0, 0, 0], ["F", "6i", 0.1629, 0.8371, 0.8209]], "relaxed_in": "r²SCAN", "starting_structure": "a calculated one from the Open Quantum Materials Database"}, "ground_state": {"method": "r²SCAN", "program": "dft", "energy_above_hull_meV_per_atom": 31, "magnetic_order": "none"}, "notes_on_the_results": {"notes": ["Without the coupling, neither edge is a threefold level that lies clear of the other bands, so no split-off energy is given.", "The remaining notes are on the crystal's structure and ground state.", "The crystal's relaxation moved far from the starting structure."]}, "run_times": {"this_property": ["r²SCAN+SOC single point with band energies (9 atoms, 4×4×4 k-mesh, with a search for the band edges over many further k-points): 6 s on 16 vCPUs (Intel Xeon)."]}}